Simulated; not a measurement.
{"step": "Ni(tmeda)Cl* → Ni(tmeda)* + Cl*", "abbreviations": {"tmeda": "tetramethylethylenediamine, C6H16N2"}, "face": "Ni(111)", "about": "Part of a network of reactions for the thermal atomic layer deposition of Ni on itself. The slab was cut from the crystal at rev-vdW-DF2's lattice (a = 3.497 Å), and is 6.1 Å thick, with its lowest 50% of atoms held. It's a magnet in rev-vdW-DF2, with up to 0.7 μB on an atom, and the learned potentials that proposed its structures take no spin. In rev-vdW-DF2's tests of this slab with Cl, CO and an adatom, a finer k-mesh than the energies' moved an energy of adsorption by up to 0.01 eV (0.8%), a wider cell (where the site was the same) by 0.007 eV (0.4%), and more held layers by 0.01 eV (0.6%), where the percentages are of those energies' mean size. r²SCAN+rVV10 makes the clean slab a stronger magnet than rev-vdW-DF2 does (0.81 μB an atom against 0.65), and can stand apart on it: counted from CH₄ and H₂, it puts a C atom 0.48 eV higher, against at most 0.13 on the pure metals without spin.", "method": "Plane-wave PAW DFT in our DFT code. rev-vdW-DF2 made the structures and vibrations, from starts that learned potentials proposed, and r²SCAN+rVV10, optB88-vdW and RPBE are single points on those structures. optB88-vdW is close kin to rev-vdW-DF2, so their agreement shows little, and RPBE has no dispersion, so it binds large fragments too weakly. A star marks what is adsorbed. Each fragment is alone in its cell on a clean face, where a film that grows is crowded and rough. Energies are electronic, with no zero-point energy unless they say so. The slab is Ni100, with its lowest 50 atoms held, in a cell of 1.32 nm² by 25 Å, with a dipole correction. Its k-mesh is 2×2 shifted for structures and 2×2 shifted for energies, which are extrapolated from a Gaussian smearing of 0.2 eV. Each energy had a search for lower electronic states. rev-vdW-DF2's also tested for a magnet, and the other methods have spin only where it found one. Wavenumbers are with the slab held still, so by the reduced mass the stretch of a bond to one of its atoms is too low, by up to about half where that atom is much the lighter. Reactants and products are each at their lowest found, and apart, from runs that aren't among those timed here. Atoms count as bonded within 1.22 times the sum of their covalent radii plus 0.1 Å, and hollows of different stacking aren't told apart.", "search": "The learned potential PET-MAD began 18 scans and 40 guesses with the bonds half made, and refined the lowest, which it also tried at 24 other places. Another learned potential climbed from 32 copies of the lowest tops. DFT tried 1 of the lowest paths, and a lower one may exist. Moves between sites and conformers are taken to be faster than the step. One calculator jumped between all these structures, which is the likely cause of any warning on its trajectory's energy.", "known_errors": ["Against 15 barriers of small molecules on Ru, Rh, Ir and NiAl, derived from measurements (three are those of functionals that match molecular beams, one of them RPBE), the mean absolute error was 0.41 eV (46% of the mean size) in rev-vdW-DF2, 0.50 (55%) in r²SCAN+rVV10, 0.35 (39%) in optB88-vdW and 0.16 (18%) in RPBE. On average rev-vdW-DF2 put the 7 from the gas 0.56 eV (77%) too low, the 5 splittings on the surface 0.29 eV (31%) too low and the 3 recombinations 0.28 eV (22%) too high. In rev-vdW-DF2, 29 differences between them of over 0.2 eV (0.87 on average) were 58% off, and 86% had the right sign. So rev-vdW-DF2 missed our pass mark (0.2 eV and 25%, with differences under 50% off and 85% right in sign). RPBE met it. Trends between faces are barely tested. No measured case had a halogen, a precursor or a large ligand, or was on Mo or a silicide.", "In all 26 whole reactions that were checked against tabulated enthalpies (of metal halides, carbonyls and RuO₄), all four methods put the way from the gaseous precursor to the film too far uphill, by a mean 1.6 to 1.9 eV a molecule (47% to 57% of the mean size). Their spread doesn't show this error, and how it's shared among the steps is unknown.", "A random 162 steps were searched again on PET-MAD alone, about three times as hard and from another seed. In rev-vdW-DF2 its top was over 0.1 eV lower (about 14% of a typical barrier) in 24, and that much higher in 11. Only 10 of the lower ones were converged saddles that lead to the products, and those were at most 0.5 eV lower.", "As a test of the program alone, VASP made r²SCAN+rVV10 single points on the same structures for 1099 steps of smaller fragments without spin. Its barriers differed from our DFT code's by a mean 0.004 eV (0.6% of their mean size), and by at most 0.03."], "outcome": "The top is a saddle that was converged on DFT's forces, with a negative curvature along its mode. DFT relaxations from its two sides gave the structures before and after it. Those could stop at 0.05 eV/Å, so either may be a shelf and no true minimum.", "top_above_the_reactants_eV": {"rev-vdW-DF2": 0.06, "r²SCAN+rVV10": 0.09, "optB88-vdW": 0.05, "RPBE": 0.04, "range": "0.05 eV, of values near zero (0.04 eV without RPBE)"}, "reaction_energy_eV": {"rev-vdW-DF2": -0.17, "r²SCAN+rVV10": -0.07, "optB88-vdW": -0.12, "RPBE": -0.2, "range": "0.13 eV, 93% of their mean size (0.10 eV without RPBE)", "signs": "agree"}, "rates": {"about": "By transition-state theory, at kT/h over the highest in free energy of the top and the two sides, with no tunnelling, diffusion or count of equivalent paths. Where two fragments meet, a constant is per site, and is to be multiplied by both coverages. The adsorbate's atoms vibrate harmonically on a rigid slab, with imaginary modes and those under 50 cm⁻¹ raised to that, which understates the entropy of what is loosely bound.", "°C": [200, 300, 400], "forward": {"rev-vdW-DF2_zero_point_change_to_the_top_eV": -0.01, "rev-vdW-DF2_prefactor_over_the_top_at_300_°C_per_s": "3.3e+12", "log10_rate_constant_per_s": {"rev-vdW-DF2": [12.0, 12.1, 12.1], "r²SCAN+rVV10": [11.7, 11.8, 11.9], "optB88-vdW": [12.1, 12.1, 12.2], "RPBE": [12.2, 12.2, 12.3], "range": [0.5, 0.4, 0.4], "range_without_RPBE": [0.4, 0.3, 0.3]}}, "backward": {"rev-vdW-DF2_zero_point_change_to_the_top_eV": 0.01, "rev-vdW-DF2_prefactor_over_the_top_at_300_°C_per_s": "2.4e+12", "log10_rate_constant_per_s": {"rev-vdW-DF2": [9.8, 10.3, 10.6], "r²SCAN+rVV10": [10.6, 10.9, 11.2], "optB88-vdW": [10.5, 10.8, 11.1], "RPBE": [9.7, 10.2, 10.5], "range": [0.9, 0.7, 0.7], "range_without_RPBE": [0.8, 0.6, 0.6]}}}, "in_rev-vdW-DF2": {"apart": {"Ni(tmeda)Cl*": "Ni to 3 Ni; Cl to 1 Ni", "Ni(tmeda)*": "Ni to 3 Ni", "Cl*": "Cl to 3 Ni"}, "along_the_path": {"before": {"eV_against_the_top_on_the_structures_mesh": -0.05, "parting_Ni1–Cl26_Å": 2.42, "bonded": "Ni to 3 Ni; Cl to 1 Ni"}, "top": {"eV_against_the_top_on_the_structures_mesh": 0.0, "parting_Ni1–Cl26_Å": 2.95, "bonded": "Ni to 3 Ni; Cl to 1 Ni"}, "after": {"eV_against_the_top_on_the_structures_mesh": -0.39, "parting_Ni1–Cl26_Å": 4.22, "bonded": "Ni to 3 Ni; Cl to 3 Ni"}}, "at_the_top": {"bonds_to_the_slab_Å": {"Ni1–Ni(s)": [2.35, 2.37, 2.42], "Cl26–Ni(s)": [2.19]}, "own_bonds_Å": {"Ni1–N6": 2.11, "C2–N6": 1.48, "N6–C7": 1.48, "N6–C11": 1.49, "C11–C14": 1.51, "Ni1–N17": 2.09, "C14–N17": 1.48, "N17–C18": 1.48, "N17–C22": 1.48}, "bader_charge_e": 0.06, "bader_charges_e": {"Ni1": 0.42, "C2": 0.28, "N6": -0.93, "C7": 0.29, "C11": 0.3, "C14": 0.3, "N17": -0.93, "C18": 0.29, "C22": 0.28, "Cl26": -0.55}, "work_function_eV": {"clean": 5.34, "with_it": 3.81}, "d_band_centre_of_the_bonded_atoms_when_clean_eV": -1.46, "moment_of_the_cell_μB": {"clean": 64.57, "with_it": 64.91}, "largest_move_of_a_slab_atom_Å": 0.11, "wavenumbers_cm-1": "65i 29 53 54 74 88 102 113 121 181 201 210 213 234 239 254 273 276 298 305 364 399 434 440 456 476 580 757 784 921 934 978 990 998 1026 1045 1074 1078 1104 1140 1164 1191 1217 1220 1261 1268 1333 1365 1381 1383 1406 1411 1414 1416 1421 1425 1432 1435 1437 1444 1448 1456 2871 2879 2882 2887 2888 2914 2933 2954 2963 2981 2983 3003 3017 3035 3040 3051", "structure_Å": "Ni1 0.00 0.00 1.92; C2 0.40 -2.36 3.65; H3 0.92 -2.91 4.46; H4 -0.66 -2.24 3.90; H5 0.46 -2.95 2.72; N6 1.04 -1.05 3.43; C7 2.48 -1.26 3.17; H8 2.97 -0.31 2.92; H9 2.59 -1.95 2.31; H10 2.97 -1.72 4.05; C11 0.90 -0.20 4.65; H12 0.98 -0.82 5.56; H13 1.74 0.51 4.66; C14 -0.41 0.55 4.63; H15 -0.50 1.20 5.53; H16 -1.26 -0.15 4.64; N17 -0.53 1.38 3.40; C18 0.43 2.50 3.41; H19 1.47 2.14 3.35; H20 0.30 3.11 4.33; H21 0.25 3.13 2.53; C22 -1.90 1.94 3.34; H23 -1.99 2.55 2.43; H24 -2.63 1.12 3.29; H25 -2.09 2.57 4.23; Cl26 -2.60 -1.34 2.29; Ni(s) 1.36 0.75 0.06; Ni(s) 0.15 -1.40 0.01; Ni(s) -1.11 0.77 -0.01; Ni(s) -2.34 -1.39 0.11"}}, "notes": ["Whatever has over nine atoms other than H is in a wider cell than the rest. Each energy is taken against its own cell's clean slab."], "run_times": ["a search for a fragment's poses with the learned potential PET-MAD (126 atoms): 1,132 s on 16 vCPUs (AMD EPYC).", "a search for a step's saddles with the learned potential PET-MAD (126 atoms): 789 s on 16 vCPUs (Intel Xeon).", "rev-vdW-DF2 search for a saddle and its ends in our DFT code, with the learned potential PET-MAD choosing the steps, 2 runs (126 atoms): 484 to 4,720 s each on 16 vCPUs (AMD EPYC).", "rev-vdW-DF2 relaxation of a slab in our DFT code (100 atoms): 535 s on 16 vCPUs (Intel Xeon).", "rev-vdW-DF2 single point on a slab in our DFT code, with a search for lower electronic states, 3 runs (100 to 126 atoms): 339 to 1,014 s each on 16 vCPUs (AMD EPYC, Intel Xeon).", "r²SCAN+rVV10 single point on a slab in our DFT code, with a search for lower electronic states, 2 runs (100 to 126 atoms): 732 to 2,551 s each on 16 vCPUs (Intel Xeon).", "optB88-vdW single point on a slab in our DFT code, with a search for lower electronic states, 2 runs (100 to 126 atoms): 266 to 526 s each on 16 vCPUs (AMD EPYC, Intel Xeon).", "RPBE single point on a slab in our DFT code, with a search for lower electronic states, 2 runs (100 to 126 atoms): 389 to 877 s each on 16 vCPUs (Intel Xeon).", "searches for saddles and their ends with a learned potential, and not DFT (126 atoms): 32 s on one shared H100.", "rev-vdW-DF2 force constants of an adsorbate by finite differences in our DFT code, 5 runs (126 atoms): 1,220 to 6,427 s each on 16 vCPUs (AMD EPYC, Intel Xeon)."]}